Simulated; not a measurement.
{"formula": "Sr5CaAl2O8F2", "space_group": "Fmm2", "property": "elastic stiffness", "method": {"name": "r²SCAN, from the stresses under strains of about 1% with the atoms relaxed, at 0 K", "program": "dft", "known_error": "In our tests of r²SCAN on semiconductors and insulators without moments, the bulk modulus was typically 6% from the measured one (167 crystals), and the shear modulus 4%, mostly too high (57)."}, "notes": ["The constants are the independent ones, in Voigt's notation, with x along a and y in the plane of a and b.", "The first three moduli are a polycrystal's, as Hill's means of Reuss's and Voigt's bounds, and they give the sound speeds and the Debye temperature. The hydrostatic bulk modulus is a single crystal's, in the limit of zero pressure. The minimum conductivity is Cahill's estimate of what vibrations alone would carry in the same solid fully disordered, at high temperature, and isn't the crystal's.", "An elastically stable crystal can still have unstable vibrations.", "The remaining notes are on the crystal's structure and ground state.", "The gap in r²SCAN is typically 20 to 30% too narrow, by our tests."], "structure": {"cell": {"a": 9.514, "b": 11.077, "c": 9.41}, "sites": [["Sr", "4a", 0, 0, 0], ["Sr", "8b", 0.25, 0.25, 0.0903], ["Sr", "8d", 0.1678, 0, 0.3359], ["Ca", "4a", 0, 0, 0.6623], ["Al", "8c", 0, 0.2497, 0.3366], ["O", "8c", 0, 0.1471, 0.4831], ["O", "8c", 0, 0.1466, 0.1934], ["O", "16e", 0.1418, 0.1473, 0.8327], ["F", "8d", 0.2441, 0, 0.5872]], "relaxed_in": "r²SCAN", "starting_structure": "a calculated one from the Materials Project"}, "values": {"bulk_modulus_GPa": 103, "shear_modulus_GPa": 64.0, "young_modulus_GPa": 159, "poisson_ratio": 0.24, "elastically_stable": true, "elastic_constants_GPa": {"C11": 172, "C12": 69.9, "C13": 51.4, "C22": 213, "C23": 62.4, "C33": 180, "C44": 69.8, "C55": 51.2, "C66": 75.6}, "density_g_per_cm3": 4.68, "hydrostatic_bulk_modulus_GPa": 102, "bulk_modulus_bounds_GPa": [102, 104], "shear_modulus_bounds_GPa": [63.4, 64.7], "universal_anisotropy_index": 0.12, "bulk_over_shear_modulus": 1.61, "young_moduli_along_x_y_z_GPa": [143, 174, 155], "linear_compressibilities_along_x_y_z_per_TPa": [3.74, 2.39, 3.66], "longitudinal_sound_speed_km_per_s": 6.34, "transverse_sound_speed_km_per_s": 3.7, "mean_sound_speed_km_per_s": 4.11, "debye_temperature_K": 510, "minimum_lattice_thermal_conductivity_W_per_m_K": 1.3}, "ground_state": {"method": "r²SCAN", "program": "dft", "energy_above_hull_meV_per_atom": 9, "magnetic_order": "none"}, "run_times": {"this_property": ["r²SCAN relaxation in a fixed cell for the elastic constants, 7 runs (18 atoms, 75 k-points): from 12 s (1 step) to 23 s (5 steps) on 16 vCPUs (AMD EPYC), summing to 2.1 min."]}}